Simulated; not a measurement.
{"formula": "NaPb2LaSe4", "space_group": "P2/m", "property": "band gap", "method": {"name": "HSE06, without phonons or spin–orbit coupling, but for the values that name the coupling", "program": "dft", "known_error": "In our tests on 56 compounds of Tl, Pb or Bi, HSE06 without spin–orbit coupling missed the measured gap by 0.5 eV on average, and was usually too wide."}, "notes": ["The change that spin–orbit coupling makes to the gap is from HSE06 made self-consistent with it.", "In our tests on 16 gaps under 4 eV, HSE06 with the coupling was 0.2 eV narrower than measured on average, and it can be 1 eV narrower in an ionic crystal.", "Coordinates of k are in the reciprocal axes of the conventional cell."], "values": {"band_gap_eV": 1.91, "gap_type": "direct", "valence_top_at": "zone-boundary point k = (0, 0, 0.5)", "conduction_bottom_at": "zone-boundary point k = (0, 0, 0.5)", "least_direct_gap_eV": 1.91, "band_gap_with_spin_orbit_eV": 1.46, "least_direct_gap_with_spin_orbit_eV": 1.46}, "structure": {"cell": {"a": 7.357, "b": 4.333, "c": 7.54, "beta": 108.82}, "sites": [["Na", "1a", 0, 0, 0], ["Pb", "1f", 0, 0.5, 0.5], ["Pb", "1g", 0.5, 0, 0.5], ["La", "1e", 0.5, 0.5, 0], ["Se", "2m", 0.2535, 0, 0.7594], ["Se", "2n", 0.2526, 0.5, 0.2438]], "relaxed_in": "r²SCAN+rVV10", "starting_structure": "a calculated one from the Alexandria database"}, "ground_state": {"method": "r²SCAN+rVV10", "program": "dft", "energy_above_hull_meV_per_atom": 28, "band_gap_eV": 1.69, "band_gap_with_spin_orbit_eV": 1.25, "magnetic_order": "none"}, "run_times": {"this_property": ["HSE06 single point with band energies (8 atoms, 48 k-points, bands at 3 k-points): 26 s on 16 vCPUs (Intel Xeon).", "HSE06 single point (8 atoms, 16 k-points): 6 s on 16 vCPUs (AMD EPYC).", "HSE06+SOC single point (8 atoms, 16 k-points): 53 s on 16 vCPUs (Intel Xeon).", "Together these used 23 vCPU-minutes."]}}